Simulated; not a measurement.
{"formula": "K2HgAcF8", "space_group": "P-1", "property": "relaxed structure and formation energy", "method": {"name": "r²SCAN", "program": "dft", "known_error": "On oxides and halides in our tests, it missed measured formation enthalpies by 0.07 eV per atom and volumes by 1% on average."}, "notes": ["The values with spin–orbit coupling rest on a further run, with no atom moved and the spins started along c. All the others leave it out.", "The hull is built from a list of measured and predicted phases of these elements, in the same method. Most of those were relaxed by a learned potential and then loosely by DFT, which in a few left the potential's cell as it was.", "A label such as F1 counts that element's sites, in the structure's order.", "The formation energy is relative to bcc K, solid Hg, fcc Ac and F₂ molecules.", "Our list of phases has no other structure of this formula, so none was compared.", "Actinium has no stable isotope, so this crystal is radioactive.", "r²SCAN can choose the wrong magnetic order, or give one to a crystal that really has none."], "caution": "Some of these results are doubtful; see the notes after them.", "structure": {"cell": {"a": 4.192, "b": 6.113, "c": 8.149, "alpha": 86.65, "beta": 89.5, "gamma": 85.95}, "sites": [["K", "2i", 0.4998, 0.5012, 0.761], ["Hg", "1a", 0, 0, 0], ["Ac", "1b", 0, 0, 0.5], ["F", "2i", 0.0321, 0.241, 0.2535], ["F", "2i", 0.0461, 0.1963, 0.7783], ["F", "2i", 0.4128, 0.7984, 0.9876], ["F", "2i", 0.4901, 0.2266, 0.5184]], "relaxed_in": "r²SCAN", "before_relaxation": {"source": "a calculated one from the Alexandria database", "space_group": "P-1", "cell": {"a": 4.241, "b": 6.217, "c": 8.304, "alpha": 86.42, "beta": 89.26, "gamma": 86.08}, "sites": [["K", "2i", 0.4998, 0.502, 0.7576], ["Hg", "1a", 0, 0, 0], ["Ac", "1b", 0, 0, 0.5], ["F", "2i", 0.0308, 0.2409, 0.261], ["F", "2i", 0.0458, 0.1946, 0.776], ["F", "2i", 0.4119, 0.7949, 0.9865], ["F", "2i", 0.4935, 0.2217, 0.5214]]}}, "values": {"formation_energy_eV_per_atom": -2.941, "energy_above_hull_meV_per_atom": 53, "cohesive_energy_eV_per_atom": 4.0, "band_gap_eV": 0.91, "gap_is_direct": false, "least_direct_gap_eV": 1.16, "density_g_per_cm3": 5.25, "volume_Å3_per_atom": 17.33, "magnetic_order": "ferromagnetic", "kind_of_order_is_decided_in_this_method": false, "net_moment_μB_per_formula_unit": 1.0, "formation_energy_with_spin_orbit_eV_per_atom": -2.943, "band_gap_with_spin_orbit_eV": 0.86, "dimensions_of_bonding": 3, "is_polar": false, "nearest_neighbours_Å": {"Hg–F": 2.06, "Ac–F": 2.43, "K–F": 2.6}, "neighbours": {"K": "8 F at 2.60 to 2.85 Å [distorted KF₈ cube]", "Hg": "6 F (2 at 2.06, 2 at 2.12 and 2 at 2.62 Å) [HgF₄ square, angles 80 to 100°; 2 more F at 2.83 Å]", "Ac": "8 F at 2.43 to 2.64 Å [AcF₈ cube]", "F1": "1 Ac at 2.43 Å, 2 K at 2.60 and 2.64 Å and 1 Hg at 2.62 Å", "F2": "1 Hg at 2.12 Å, 1 Ac at 2.64 Å and 2 K at 2.75 and 2.85 Å", "F3": "1 Hg at 2.06 Å and 2 K at 2.67 and 2.68 Å", "F4": "2 Ac at 2.47 and 2.57 Å and 2 K at 2.67 and 2.74 Å"}, "shortest_distances_of_other_pairs_Å": {"K–K": 3.9}, "lowest_mixture_of_other_formulas": [{"formula": "KAcF4", "space_group": "Cm", "share_of_atoms": 0.5, "formation_energy_eV_per_atom": -4.051, "structure_is_by_analogy": true}, {"formula": "KHgF4", "space_group": "I4/mcm", "share_of_atoms": 0.5, "formation_energy_eV_per_atom": -1.938, "structure_is_by_analogy": true}], "energy_above_that_mixture_meV_per_atom": 53}, "notes_on_the_results": {"notes": ["DFT reaches this structure both by itself and after a learned potential has taken the relaxation's first steps. No distortion of lower symmetry was looked for, except any that an order of spins or orbitals brings, so the crystal may be unstable against one.", "The lowest orders that were compared lie within 1 meV per magnetic atom of each other, so in this method the crystal would order only below about 10 K, if at all, unless other pairs of spins couple more strongly.", "Through its 6 F, Hg shares edges with 2 Ac. Through its 8 F, Ac shares edges with 2 Hg and 2 Ac. That count leaves out K.", "The magnetic order is undecided, since the lowest states are too close to rank with confidence.", "The band gap runs from the top of the valence bands at the zone-boundary point k = (0, 0.5, 0.5) in the majority spin to the bottom of the conduction bands at the zone-boundary point k = (0.5, 0.5, 0) in the other. The least direct gap within one spin lies at a point near k = (0.25, 0.06, 0.39). Here k is in the reciprocal axes of the conventional cell.", "At its size, the gap in r²SCAN is typically 20 to 40% too narrow, by our tests, and can be under half the real one."]}, "run_times": {"relaxation_and_ground_state": ["The learned potential PET-MAD, first guess at the structure, which DFT may not use (12 atoms): 13 s on 4 vCPUs (AMD EPYC).", "r²SCAN single point, 3 runs (12 atoms): from 35 s (64 k-points, light settings) to 65 s (48 k-points, spin-polarised) on 4 vCPUs (Intel Xeon), summing to 2.6 min.", "r²SCAN single point, 12 runs (spin-polarised): from 12 s (24 atoms, 32 k-points, light settings) to 2.0 min (24 atoms, 96 k-points) on 16 vCPUs, summing to 7.6 min.", "r²SCAN relaxation, 2 runs (12 atoms, spin-polarised): 38 s (48 k-points, 5 steps) and 4.2 min (180 k-points, 8 steps) on 16 vCPUs (Intel Xeon).", "r²SCAN single point with band energies, 3 runs (12 atoms, spin-polarised): from 31 s (64 k-points, bands at 20 k-points) to 88 s (192 k-points, bands at 331 k-points) on 16 vCPUs, summing to 2.6 min.", "r²SCAN+SOC single point with band energies (12 atoms, 64 k-points, bands at 20 k-points): 1.9 min on 16 vCPUs (Intel Xeon).", "Together these used 4.7 vCPU-hours."]}}